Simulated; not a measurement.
{"formula": "Pb2LuAl3O8", "space_group": "Pn-3m", "property": "band gap", "method": {"name": "HSE06, without phonons or spin–orbit coupling, but for the values that name the coupling", "program": "dft", "known_error": "In our tests on 56 compounds of Tl, Pb or Bi, HSE06 without spin–orbit coupling missed the measured gap by 0.5 eV on average, and was usually too wide."}, "notes": ["HSE06's band edges were sought on its k-mesh, at points where the ground state's bands lie at or near their edges, and where its own levels pointed to a narrower gap. So a place that symmetry doesn't fix is usually taken from those bands, and is only rough.", "The change that spin–orbit coupling makes to the gap is from HSE06 made self-consistent with it.", "HSE06's band edges weren't searched for again with the coupling, so its gap with that may really be narrower.", "In our tests on 16 gaps under 4 eV, HSE06 with the coupling was 0.2 eV narrower than measured on average, and it can be 1 eV narrower in an ionic crystal.", "Coordinates of k are in the reciprocal axes of the conventional cell."], "caution": "The crystal's structure or ground state is in some doubt; see the notes after the results.", "structure": {"origin_choice": 2, "cell": {"a": 9.404}, "sites": [["Pb", "8e", 0.3845, 0.3845, 0.3845], ["Lu", "4b", 0, 0, 0], ["Al", "12f", 0.5, 0.25, 0.75], ["O", "8e", 0.1363, 0.1363, 0.1363], ["O", "24k", 0.0901, 0.0901, 0.7654]], "relaxed_in": "r²SCAN", "starting_structure": "a measured one from the Crystallography Open Database"}, "values": {"band_gap_eV": 4.06, "gap_type": "indirect", "valence_top_at": "Γ", "conduction_bottom_at": "R", "least_direct_gap_eV": 4.37, "least_direct_gap_at": "near k = (0.49, 0.4, 0.39)", "band_gap_with_spin_orbit_eV": 3.55, "least_direct_gap_with_spin_orbit_eV": 3.89}, "ground_state": {"method": "r²SCAN", "program": "dft", "energy_above_hull_meV_per_atom": 54, "band_gap_eV": 3.34, "band_gap_with_spin_orbit_eV": 2.84, "magnetic_order": "none"}, "notes_on_the_results": {"notes": ["The remaining notes are on the crystal's structure and ground state.", "The ground state's band edges weren't searched for again with spin–orbit coupling, so its gap with that may be too wide."]}, "run_times": {"this_property": ["HSE06 single point with band energies (56 atoms, 2×2×2 k-mesh, bands at 1 k-point): 72 s on 32 vCPUs (AMD EPYC).", "HSE06 single point with band energies (56 atoms, 4 k-points, bands at 2 k-points): 34 s on 16 vCPUs (AMD EPYC).", "HSE06+SOC single point with band energies (56 atoms, 4 k-points, bands at 2 k-points): 3.1 min on 32 vCPUs (AMD EPYC).", "Together these used 2.5 vCPU-hours."]}}